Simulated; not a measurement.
{"formula": "MgPdPt4", "space_group": "P2_1/m", "property": "plasma frequency and Fermi velocity", "method": {"name": "r²SCAN", "program": "The DFT code and BoltzTraP2 26.3.1", "known_error": "In our tests on 28 metals, its plasma frequencies missed the measured ones by 13% in the median and were mostly too high, most of all in the magnets Fe and FeSn, at 1.7 and 2.6 times the measured."}, "notes": ["BoltzTraP2 interpolated the bands from 6408 irreducible k-points. The sums over the Fermi surface are at 300 K, without spin–orbit coupling. The plasma frequency is Drude's, unscreened. All electrons are taken to have one mean free path λ, which isn't calculated. Correlations that make electrons heavier are left out."], "values": {"plasma_frequency_eV": 4.26, "rms_fermi_velocity_1e5_m_per_s": 3.15, "resistivity_times_mean_free_path_1e-16_ohm_m2": 10.0, "lowest_plasma_frequency_eV": 3.46, "highest_plasma_frequency_eV": 5.21, "resistivity_times_mean_free_path_along_best_axis_1e-16_ohm_m2": 6.98, "resistivity_times_mean_free_path_along_worst_axis_1e-16_ohm_m2": 13.5}, "structure": {"cell": {"a": 4.859, "b": 5.497, "c": 7.058, "beta": 103.88}, "sites": [["Mg", "2e", 0.2863, 0.25, 0.3371], ["Pd", "2e", 0.7102, 0.25, 0.6583], ["Pt", "2a", 0, 0, 0], ["Pt", "2e", 0.4968, 0.25, 1.0011], ["Pt", "4f", 0.2099, 0.5031, 0.6703]], "relaxed_in": "r²SCAN", "starting_structure": "a calculated one from the Alexandria database"}, "ground_state": {"method": "r²SCAN", "program": "dft", "energy_above_hull_meV_per_atom": 53, "magnetic_order": "none"}, "notes_on_the_results": {"notes": ["The plasma frequency is 5.21 eV along b, 3.94 at 5° from a and 3.46 at 5° from the normal to the ab plane, with a root mean square of 4.26. On their own k-mesh, these sums have 1.07 states per eV and atom at the Fermi level.", "The resistivity times λ is 6.98 × 10⁻¹⁶ Ω m² along b, 12.2 at 5° from the normal to the bc plane and 13.5 at 5° from c, with a harmonic mean of 10.0."]}, "run_times": {"this_property": ["r²SCAN single point with band energies, 18 runs (12 atoms, 240 k-points): from 10 s (bands at 124 k-points) to 54 s (bands at 801 k-points) on 16 vCPUs, summing to 9.0 min.", "BoltzTraP2, band interpolation and Boltzmann transport, 4 runs (12 atoms): from 3 s (10 bands, 124 irreducible k-points) to 32 s (11 bands, 2,304 irreducible k-points) on 4 vCPUs (AMD EPYC), summing to 48 s.", "BoltzTraP2, band interpolation and Boltzmann transport (12 atoms, 11 bands, 6,408 irreducible k-points): 1.9 min on 32 vCPUs (AMD EPYC).", "Together these used 3.4 vCPU-hours."]}}